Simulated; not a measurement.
{"formula": "NiP2TeO8", "space_group": "P-1", "property": "relaxed structure and formation energy", "method": {"name": "r²SCAN+U (U = 2.4 eV on Ni)", "program": "dft", "known_error": "On oxides and halides with a U in our tests, it missed measured formation enthalpies by 0.03 eV per atom and volumes by 1% on average. Its competing phases and elements may have used any of our builds. Put on one zero, their energies agreed within 0.13 meV per atom in nine of ten, but about one magnetic run in fifty ended in another state."}, "notes": ["A learned potential took the relaxation's first steps, and DFT finished it. No distortion of lower symmetry was looked for, except any that an order of spins or orbitals brings, so the crystal may be unstable against one.", "The values with spin–orbit coupling rest on a further run, with no atom moved and the spins started along c. All the others leave it out.", "The hull is built from a list of measured and predicted phases of these elements, in the same method. Most of those were relaxed by a learned potential and then loosely by DFT, which in a few left the potential's cell as it was.", "The energies of the metals with a U, and of O₂, F₂ and Cl₂, each have a shift that is fitted to measured formation enthalpies.", "A label such as P1 counts that element's sites, in the structure's order.", "In our tests on oxides of divalent Mn or Ni, the gap in r²SCAN with a U was mostly too narrow, by up to 1.8 eV.", "r²SCAN+U can choose the wrong magnetic order, or give one to a crystal that really has none."], "caution": "Some of these results are doubtful; see the notes after them.", "structure": {"cell": {"a": 4.858, "b": 6.917, "c": 9.611, "alpha": 88.35, "beta": 84.17, "gamma": 87.68}, "sites": [["Ni", "2i", 0.0946, 0.1939, 0.2727], ["P", "2i", 0.1275, 0.7611, 0.4025], ["P", "2i", 0.3448, 0.7249, 0.9099], ["Te", "2i", 0.4042, 0.2753, 0.8026], ["O", "2i", 0.1424, 0.7652, 0.5568], ["O", "2i", 0.1681, 0.2753, 0.6305], ["O", "2i", 0.185, 0.8903, 0.8454], ["O", "2i", 0.2611, 0.9359, 0.3193], ["O", "2i", 0.2461, 0.5386, 0.8391], ["O", "2i", 0.2685, 0.6992, 0.0704], ["O", "2i", 0.333, 0.5948, 0.3347], ["O", "2i", 0.3436, 0.2595, 0.1106]], "relaxed_in": "r²SCAN+U (U = 2.4 eV on Ni)", "before_relaxation": {"source": "a calculated one from the Alexandria database", "space_group": "P-1", "cell": {"a": 4.949, "b": 7.022, "c": 9.756, "alpha": 88.71, "beta": 83.58, "gamma": 88.43}, "sites": [["Ni", "2i", 0.0859, 0.1844, 0.2711], ["P", "2i", 0.1142, 0.759, 0.4014], ["P", "2i", 0.357, 0.7256, 0.9079], ["Te", "2i", 0.4174, 0.2756, 0.8017], ["O", "2i", 0.1287, 0.7639, 0.5544], ["O", "2i", 0.1782, 0.2749, 0.6312], ["O", "2i", 0.2034, 0.8886, 0.842], ["O", "2i", 0.2532, 0.932, 0.318], ["O", "2i", 0.2606, 0.5379, 0.8395], ["O", "2i", 0.2708, 0.7043, 0.0675], ["O", "2i", 0.3172, 0.5932, 0.334], ["O", "2i", 0.3342, 0.2562, 0.1101]]}}, "values": {"formation_energy_eV_per_atom": -1.911, "energy_above_hull_meV_per_atom": 57, "band_gap_eV": 3.72, "gap_is_direct": false, "least_direct_gap_eV": 3.79, "density_g_per_cm3": 3.89, "volume_Å3_per_atom": 13.37, "magnetic_order": "antiferromagnetic", "kind_of_order_is_decided_in_this_method": false, "net_moment_μB_per_formula_unit": 0.0, "formation_energy_with_spin_orbit_eV_per_atom": -1.905, "band_gap_with_spin_orbit_eV": 3.71, "dimensions_of_bonding": 3, "is_polar": false, "nearest_neighbours_Å": {"P–O": 1.49, "Ni–O": 1.93, "Te–O": 1.96}, "neighbours": {"Ni": "5 O (4 at 1.93 to 1.99 and 1 at 2.71 Å) [1 more O at 3.14 Å]", "P1 and P2": "4 O at 1.49 to 1.60 Å", "Te": "5 O (4 at 1.96 to 2.12 and 1 at 2.38 Å)", "O1, O3 and O8": "1 P at 1.49 to 1.51 Å and 1 Ni at 1.93 to 1.97 Å (P–O–Ni 114 to 140°)", "O2, O6 and O7": "1 P at 1.53 to 1.60 Å and 1 Te at 1.96 to 2.12 Å (P–O–Te 106 to 140°)", "O4": "1 P at 1.56 Å, 1 Ni at 1.99 Å (P–O–Ni 130°) and 1 Te at 2.38 Å", "O5": "1 P at 1.59 Å, 1 Te at 1.97 Å (P–O–Te 135°) and 1 Ni at 2.71 Å"}, "shortest_distances_of_other_pairs_Å": {"Ni–P": 2.93}, "lowest_mixture_of_other_formulas": [{"formula": "P2Te2O9", "space_group": "Cc", "share_of_atoms": 0.542, "formation_energy_eV_per_atom": -1.856, "structure_is_from": "the Materials Project"}, {"formula": "Ni2P2O7", "space_group": "P2_1/c", "share_of_atoms": 0.458, "formation_energy_eV_per_atom": -2.1, "structure_is_from": "the Materials Project"}], "energy_above_that_mixture_meV_per_atom": 57}, "notes_on_the_results": {"notes": ["The lowest orders that were compared lie within 1 meV per magnetic atom of each other, so in this method the crystal would order only below about 10 K, if at all, unless other pairs of spins couple more strongly.", "Through its 5 O, Ni shares an edge with 1 P, and corners with 3 P and 2 Te. Through its 4 O, P1 shares an edge with 1 Te, and corners with 2 Ni and 1 Te. Through its 4 O, P2 shares an edge with 1 Ni, and corners with 1 Ni and 2 Te. Through its 5 O, Te shares an edge with 1 P, and corners with 2 Ni and 3 P.", "The formation energy is relative to Ni's fitted energy, black P (measured enthalpies usually start from red P or else from white P, which lies higher), trigonal Te and O₂'s fitted energy.", "No other structure of this formula was found to lie lower.", "The magnetic order is undecided, since the lowest states are too close to rank with confidence.", "Occupations of the d shells' natural orbitals, out of 1 for each spin, with U = 2.4 eV on Ni: Ni, majority 1.00 × 4, 0.99 and minority 1.00 × 3, 0.13, 0.09.", "The electrons with a U may settle in several states, and this is the lowest that a search found in this cell.", "The band gap is indirect, from the zone-boundary point k = (0.5, 0.5, 0.5) to a point near k = (0.38, −0.16, 0.09). The least direct gap lies at the zone-boundary point k = (0.5, 0.5, 0.5). Here k is in the reciprocal axes of the conventional cell."]}, "run_times": {"relaxation_and_ground_state": ["The learned potential PET-OMat, first guess at the structure, which DFT may not use (24 atoms): 12 s on 4 vCPUs (AMD EPYC).", "r²SCAN+U single point (24 atoms, 30 k-points, spin-polarised): 12 s on 16 vCPUs (AMD EPYC).", "r²SCAN+U search for the lowest filling of the orbitals, 2 runs (24 atoms, spin-polarised, light settings): 47 s (12 k-points) and 3.0 min (8 k-points) on 4 vCPUs (AMD EPYC).", "r²SCAN+U single point, 25 runs (spin-polarised): from 10 s (24 atoms, 32 k-points, light settings) to 54 s (24 atoms, 120 k-points) on 16 vCPUs (AMD EPYC), summing to 7.4 min.", "r²SCAN+U single point, 3 runs (24 atoms, light settings): from 16 s (30 k-points) to 30 s (16 k-points, spin-polarised) on 4 vCPUs (AMD EPYC), summing to 73 s.", "r²SCAN+U relaxation (24 atoms, 30 k-points, spin-polarised, 12 steps): 38 s on 16 vCPUs (AMD EPYC).", "r²SCAN+U single point with band energies, 4 runs (24 atoms, spin-polarised): from 17 s (20 k-points, bands at 13 k-points) to 76 s (120 k-points, bands at 116 k-points) on 16 vCPUs (AMD EPYC), summing to 3.4 min.", "r²SCAN+U+SOC single point with band energies (24 atoms, 20 k-points, bands at 13 k-points): 43 s on 16 vCPUs (AMD EPYC).", "Together these used 3.6 vCPU-hours."]}}